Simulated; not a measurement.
{"film": "amorphous In₂O₃", "defect": "one H in an oxygen vacancy", "series": "Single H atoms in oxygen vacancies in amorphous In₂O₃, from site to site", "method": "Plane-wave PAW DFT in our DFT code, at the one k-point (¼, ¼, ¼) and at the film's own fixed lattice. r²SCAN found the structures, with the middle of a smooth cutoff at 330 eV in the searches and then at 540 eV. HSE06, DD-PBE0 and HISS are single points at those structures, at 510 eV. DD-PBE0 has 1/ε∞ = 0.243 of exact exchange, by the film's calculated ε∞, and HISS is a double range-separated hybrid. An even number of electrons was relaxed without spin, and then tested for a lower magnetic state in r²SCAN, but in the hybrids only at saddles with a narrow gap. \"HSE06, relaxed\" is no single point, but has each structure converged again in HSE06. At each charge DFT relaxed starting structures about the site, and for a full shell that stayed there a learned potential proposed more. The lowest form at the site was taken, which needn't be the lowest in the cell. Where hops were searched, it then settled, step by step, into any lower minimum that it reaches with its electrons kept, either over less than 0.2 eV or, if that minimum is no hop away, by a way no higher than its lowest hop. Values are for the settled form unless they say otherwise. Only forms with the H on metal were searched, and a hydroxyl beside trapped electrons may lie lower. Further electrons count as the defect's if a metal within 4.2 Å of the H has a good share of them, so their trap may be a new bond beside it. Some starts at −1 moved metals or an O by 1 to 3 Å to make room for one, and how fast such a form arises is unknown. The learned potential followed up only the first round of those starts, and only where that gave a new or lower form. A formation energy has the Fermi level at the conduction edge, counts O from ½O₂ and H from ½H₂ at rest, and has Kumagai and Oba's correction for a charge's images. A level (q/q′) is the Fermi level at which those charges tie. Levels are counted from the same method's conduction edge in the perfect cell, with its atoms at rest, so a negative one is in the gap and a positive one in the band. That edge is at Γ, from a 2×2×2 mesh. Electrons that spread over more than a quarter of the atoms are the band's, and give no value. Atoms' shares and charges, lengths and harmonic wavenumbers are r²SCAN's. A free energy adds the ideal gas and three modes for each atom that comes or goes, and no other change in the film's vibrations or edges. To see whether the glass itself had relaxed, each full shell's form was undone, with any missing O put back in the best of up to 25 holes. A form one hop away wasn't, and may include such a gain. It's the end of one of the lowest few hops, and others may end lower. In, Ga and Zn count as bonded to O within 2.65, 2.35 and 2.5 Å, and to H within 2.45, 2.2 and 2.25. A bond to O is broken or made if it passes that by 0.15 Å on both sides. Coordinates are in Å from the O, the vacant site, the H or the middle of two H.", "film's_making": "The film is modelled by 7 cubic, periodic and stoichiometric cells of 180 atoms, with no surface and no hydrogen of their own. A learned potential cooled each from a melt, at 30 K/ps from 1,900 to 700 K, at no pressure. Most compositions were cooled more slowly, but those like this one then tend to crystallise. 5 more of this film's cells were dropped for beginning to crystallise. r²SCAN relaxed the cells to zero pressure, though a cube keeps a shear stress of about 1 GPa, and aged them: it put a vacancy (neutral, and +2) or a proton at each O, or a hydride beside each metal atom, relaxed, undid that and relaxed again, and kept any form that was over 0.04 eV lower with no O–O or metal–metal bond. A wider search can still find lower ones. A sputtered or ALD film isn't made so, and its structure may differ.", "known_errors": "At 34 sites r²SCAN's search was repeated with twice the effort and another seed. Of their 60 forms, 49 kept their energy within 0.05 eV. Seven came out lower, by up to 0.4 eV (about 30% of r²SCAN's gap), and four higher, by up to 0.75. Forms in five compositions were relaxed again in cells eight times as large, in r²SCAN at the lower cutoff and with no new search. Some bare vacancies then gave their electrons to the band, and fell by 0.4 to 1.5 eV (30% of r²SCAN's gap or more), so the small cell can hold forms that a film wouldn't. They were all three neutral ones whose filled level lay within 0.3 eV of the conduction edge, three of 13 from there to 0.7, and seven of nine at +1 within 0.6, but none of 13 deeper forms. With electrons kept at the defect, 39 levels moved by 0.05 eV (root mean square; 4% of that gap), and 81 formation energies by 0.06, but 20 others, in which more than five atoms move over 0.5 Å, by 0.18 (15%). At the same structures, 16 r²SCAN levels differed in VASP by 0.04 eV, and 40 formation energies by 0.07 (root mean squares; 3 and 5% of the gap). From each method's conduction edge, 29 levels lay on average 0.57 eV higher in r²SCAN than in the RPA with G₀W₀'s edge, and 0.40 higher in HSE06 (19 and 14% of G₀W₀'s gap). DD-PBE0's and HISS's differed from the RPA's by 2 and 5% of it (root mean squares), though their gaps are 17% wider. Those tests were made before starts that rearrange the film were added at −1. With about twice the starts, that form's energy then stayed within 0.05 eV at 11 of 16 sites, fell at two, by up to 0.7 eV (about half of r²SCAN's gap), and rose at three, by up to 0.5. In cells eight times as large, 20 forms with two electrons trapped beside one H were relaxed again too. Five of the nine whose filled level lay over r²SCAN's conduction edge or within 0.3 eV of it gave them to the band, but none of 11 deeper ones. With their electrons kept, their levels moved by 0.05 eV (root mean square; 3% of r²SCAN's gap). ", "lab_check": "We found no measured thermodynamic level or formation energy of this defect in an amorphous film, so those and their trends with composition are unchecked. In crystalline ZnO, r²SCAN makes H on an O site a shallow donor, as is observed. Five of hydrogen's harmonic wavenumbers in crystalline ZnO and In₂O₃ were 5.3% from measured ones in r²SCAN (root mean square, with the stretches' anharmonicity taken out), which just misses our bar of 5%. This defect's two were 8% low and 5% high. HSE06's gap of amorphous InGaZnO₄ is 21% under measured ones, and DD-PBE0's and HISS's are 8 to 9% over.", "cell": {"atoms": "In72 O108", "side_Å": 13.46, "film's_density_g/cm³": 6.77}, "site": "cell 1, site 163 (In4), an O that was chosen at random, apart from its cell's others", "that_O_in_the_perfect_film": {"its_metals_(and_how_many_O_each_has)": "In at 2.08 Å (6 O), In at 2.09 Å (6 O), In at 2.21 Å (6 O), In at 2.23 Å (5 O)", "Bader_charge_e": -1.29, "electron's_potential_energy_over_the_mean_at_O_eV": 0.07, "atoms_within_3.5_Å_xyz": "O 0.00 0.00 0.00; In -1.10 -1.76 0.14; In 1.28 1.13 1.21; In -0.97 1.51 -1.29; In 1.46 -0.64 -1.56; O -2.51 0.14 -0.77; O 2.72 -0.12 0.12; O 0.78 2.60 -0.52; O 0.19 0.49 -2.74; O 0.18 -2.38 -1.53; O 0.54 -0.04 2.82; O -2.20 -1.87 1.96"}, "cell's_gap_eV": {"r²SCAN": 1.18, "HSE06": 2.13, "DD-PBE0": 2.75, "HISS": 3.08, "HSE06, relaxed": 2.22}, "calculated_static_permittivity_in_the_correction": 15.9, "charges": [{"charge": "+1", "starting_structures": "27", "hydrogen_is": "H on metal", "hydrogen": [{"nearest_O_Å": 2.475, "its_metals": "In at 1.94 Å (5 O), In at 2.03 Å (5 O)", "Bader_charge_e": -0.49}], "from_the_chosen_site_Å": 0.22, "film's_change": {"furthest_move": "O by 0.21 Å"}, "atoms_within_3.5_Å_xyz": "H 0.00 0.00 0.00; In -1.04 -1.64 -0.03; In 1.27 1.22 1.01; O -2.31 0.17 -0.86; In -1.02 1.71 -1.55; In 1.54 -0.53 -1.94; O 0.55 -0.04 2.53; O 2.60 0.00 -0.19; O 0.23 -2.19 -1.68; O 0.74 2.58 -0.69; O 0.10 0.55 -2.87; O -2.16 -1.79 1.77; O 0.03 -3.28 0.92; O -0.05 2.82 2.04", "H's_wavenumbers_cm⁻¹": [1323, 794, 687], "formation_energy_eV": {"r²SCAN": 2.46, "HSE06": 2.39, "DD-PBE0": 2.67, "HISS": 3.04, "HSE06, relaxed": 2.43}, "of_which_the_images'_correction_in_r²SCAN_eV": 0.08, "to_add_for_a_free_energy_eV": {"for its H, against 0.05 bar of H₂": {"100 °C": 0.29, "250 °C": 0.41}, "note": "Those two gases can't be in equilibrium together. In H₂, water sets a far lower potential for O, which wasn't calculated."}}, {"charge": "0", "starting_structures": "5, of which 5 gave electrons to the conduction band", "no_form": "r²SCAN found none here, and the hybrids weren't tried."}, {"charge": "−1", "starting_structures": "86, of which 72 gave electrons to the conduction band and 1 went to another place or bonding", "hydrogen_is": "H on metal", "hydrogen": [{"nearest_O_Å": 2.467, "its_metals": "In at 1.80 Å (4 O), In at 2.05 Å (5 O)", "Bader_charge_e": -0.45}], "trapped_electrons": {"of_the_highest_filled_level": "In with 3 O has 19% (and gains 0.59 e), In with 4 O has 19% (and gains 0.55 e)", "closest_of_those_metals": "In–In at 2.86 Å, against 3.25 in the perfect film"}, "from_the_chosen_site_Å": 0.66, "film's_change": {"furthest_move": "O by 2.11 Å", "move_over_0.5_Å": "4 O and 2 In", "bonds_broken": "6 In–O", "bonds_made": "7 In–O"}, "atoms_within_3.5_Å_xyz": "H 0.00 0.00 0.00; In 1.05 0.99 1.08; In -1.10 -1.67 -0.44; O -2.14 0.13 -1.23; In -1.00 1.71 -2.06; O 2.39 -0.65 1.45; O 0.17 -2.07 -2.07; In 1.65 -0.49 -2.41; O 0.21 0.29 2.98; O 0.68 2.69 -1.25; O -2.22 -1.91 1.34; O -0.11 2.83 1.58; O 0.02 -3.33 0.48; O 0.21 0.65 -3.40", "H's_wavenumbers_cm⁻¹": [1596, 625, 510], "trapped_electrons'_Kohn–Sham_level_eV": {"r²SCAN": -0.17, "HSE06": -0.68, "DD-PBE0": -1.28, "HISS": -1.2, "HSE06, relaxed": -0.78}, "formation_energy_eV": {"r²SCAN": 5.3, "HSE06": 4.89, "DD-PBE0": 4.62, "HISS": 4.81, "HSE06, relaxed": 4.81}, "of_which_the_images'_correction_in_r²SCAN_eV": 0.02, "to_add_for_a_free_energy_eV": {"note": "Those two gases can't be in equilibrium together. In H₂, water sets a far lower potential for O, which wasn't calculated."}}], "level_(+1/−1)_from_the_conduction_edge_eV": {"r²SCAN": 1.42, "HSE06": 1.25, "DD-PBE0": 0.97, "HISS": 0.88, "HSE06, relaxed": 1.19}, "stable_charge_at_the_conduction_edge,_before_any_hop": {"r²SCAN": "+1", "HSE06": "+1", "DD-PBE0": "+1", "HISS": "+1", "HSE06, relaxed": "+1"}, "those_methods_agree_on_it": true, "formation_energy_of_this_site's_vacancy_with_no_H,_before_any_settling_elsewhere,_by_charge_eV": {"+2": {"r²SCAN": 1.7, "HSE06": 1.75, "DD-PBE0": 2.3, "HISS": 2.83, "HSE06, relaxed": 1.81}}, "energy_of_filling_it_from_H₂,_for_each_H,_with_electrons_at_the_conduction_edge_eV": {"from charge +2 to +1": {"r²SCAN": 0.76, "HSE06": 0.64, "DD-PBE0": 0.37, "HISS": 0.21, "HSE06, relaxed": 0.62}}, "notes": ["At charge −1, in r²SCAN, the highest filled level lies over the conduction edge or within 0.3 eV of it, so in a larger cell the band may take its electrons.", "At charge −1, the film doesn't go back once the defect is undone, but in r²SCAN stays 0.14 eV over where it began."], "note_on_the_runs": "A run of rough relaxations has up to four, with the time of all and the steps of the longest.", "run_times": ["rough r²SCAN relaxations of a search, in our DFT code, 13 runs (180 atoms): 56 to 350 s each on 8 vCPUs (AMD EPYC).", "relaxations with a learned potential, and not DFT (180 atoms): 8 s on one shared H100.", "rough r²SCAN relaxations of a search, in our DFT code, 39 runs (180 atoms): 175 to 9,516 s each on 4 vCPUs (AMD EPYC, AMD EPYC 9755, Intel Xeon).", "r²SCAN relaxation and single point, in our DFT code, 3 runs (180 atoms): 249 to 430 s each on 8 vCPUs (AMD EPYC, AMD EPYC 9755, Intel Xeon).", "single points in HSE06, DD-PBE0, HISS, with the search for lower states, in our DFT code, 2 runs (180 atoms): 40 to 41 s each on one H200.", "HSE06 relaxation and single point, in our DFT code, 2 runs (180 atoms): 21 to 22 s each on one H200.", "r²SCAN force constants by finite differences, in our DFT code, 3 runs (180 atoms): 238 to 435 s each on 8 vCPUs (AMD EPYC, AMD EPYC 9755).", "single points in HSE06, DD-PBE0, HISS, with the search for lower states, in our DFT code (180 atoms): 41 s on one H100.", "HSE06 relaxation and single point, in our DFT code (180 atoms): 26 s on one H100.", "the molecule O₂ in each method, in our DFT code (2 atoms): 53 s on one H200.", "the molecule H₂ in each method, in our DFT code (2 atoms): 69 s on one H200.", "rough r²SCAN relaxations of a search, in our DFT code (180 atoms): 10 s on one H200.", "r²SCAN relaxation and single point, in our DFT code (180 atoms): 13 s on one H200.", "single points in r²SCAN, HSE06, DD-PBE0, HISS, with the search for lower states, in our DFT code (180 atoms): 135 s on one H200.", "single points in HSE06, with the search for lower states, in our DFT code (180 atoms): 39 s on one H200."]}